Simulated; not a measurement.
{"formula": "Ba3SrMo2O9", "space_group": "P-3m1", "property": "dielectric response", "method": {"name": "r²SCAN+U (U = 2.7 eV on Mo) finite displacements for the vibrations and the Born charges, by forces and Berry phases, and PBEsol+U (U = 4.38 eV on Mo) perturbation theory for the electronic permittivity, at 0 K, in its magnetic order", "program": "dft", "known_error": "In our tests on magnetic insulators, nearly all with a U, PBEsol's electronic permittivity on its own structures was typically 17% above the measured one (17 crystals, whose mean errors ran from 5 to 40%), and in CrN, where it stood in as it does here, both permittivities were about 35% above those of one measured film, but no tested crystal had a moment on a 4d or 5d metal."}, "notes": ["The indices and the reflectance, at normal incidence, hold well below the gap and above the vibrations, and the polarisability is by Clausius and Mossotti's relation. A single permittivity is a mean over directions, and the single index and the reflectance follow from the mean electronic permittivity. The principal indices are listed lowest first, and the birefringence is their spread.", "Tensors have x along a and y in the plane of a and b, and a Born tensor is that of the atom at its site's listed position, with a row for each direction of the field. An element's sites are numbered in the structure's order.", "The listed frequencies are harmonic, at Γ and transverse, with each degenerate set given once, and a negative one is imaginary. Stability away from Γ wasn't calculated.", "The remaining notes are on the crystal's structure and ground state.", "The gap in r²SCAN+U may be too narrow, but a U on Mo or W can also open a gap in a crystal that is really a metal.", "r²SCAN+U can choose the wrong magnetic order, or give one to a crystal that really has none.", "A U can give moments to a compound with one d electron that really has none, as it does the metal SrVO₃, and VO₂, whose ions really pair."], "caution": "Some of these results are doubtful; see the notes after them.", "values": {"static_permittivity": null, "electronic_permittivity": 5.85, "ionic_permittivity": null, "refractive_index": 2.42, "principal_refractive_indices": [2.37, 2.444, 2.444], "birefringence": 0.074, "reflectance_below_the_gap": 0.172, "electronic_polarisability_Å3_per_formula_unit": 33.8, "static_permittivity_tensor": null, "electronic_permittivity_tensor": [[5.97, 0, 0], [0, 5.97, 0], [0, 0, 5.62]], "born_charges_e": [{"site": "Ba1", "mean": 2.67, "tensor": [[3.07, 0, 0], [0, 3.07, 0], [0, 0, 1.87]]}, {"site": "Ba2", "mean": 2.72, "tensor": [[2.64, 0, 0], [0, 2.64, 0], [0, 0, 2.87]]}, {"site": "Sr", "mean": 3.29, "tensor": [[2.96, 0, 0], [0, 2.96, 0], [0, 0, 3.94]]}, {"site": "Mo", "mean": 6.32, "tensor": [[6.78, 0, 0], [0, 6.78, 0], [0, 0, 5.4]]}, {"site": "O1", "mean": -2.83, "tensor": [[-1.86, 0, 0], [0, -4.1, -1.63], [0, -1.49, -2.53]]}, {"site": "O2", "mean": -2.59, "tensor": [[-3.01, 0.61, -1.09], [0.61, -2.3, 0.63], [-0.96, 0.55, -2.46]]}], "infrared_active_frequencies_cm-1": [-530, 63, 93, 103, 120, 120, 180, 210, 234, 318, 351, 391, 395, 531, 545, 770], "permittivity_that_each_adds": null, "other_optical_frequencies_cm-1": [-63, 66, 78, 82, 125, 180, 220, 232, 304, 392, 549, 812], "highest_polar_longitudinal_frequency_cm-1": 785}, "structure": {"cell": {"a": 5.96, "c": 7.452}, "sites": [["Ba", "1a", 0, 0, 0], ["Ba", "2d", "1/3", "2/3", 0.3006], ["Sr", "1b", 0, 0, 0.5], ["Mo", "2d", "1/3", "2/3", 0.8373], ["O", "3e", 0.5, 0, 0], ["O", "6i", 0.1787, 0.8213, 0.7034]], "relaxed_in": "r²SCAN+U (U = 2.7 eV on Mo)", "starting_structure": "a calculated one from the Alexandria database"}, "ground_state": {"method": "r²SCAN+U", "program": "dft", "energy_above_hull_meV_per_atom": 35, "magnetic_order": "antiferromagnetic"}, "notes_on_the_results": {"notes": ["Perturbation theory here doesn't take r²SCAN with spin, so the electronic permittivity is PBEsol+U's, on the same structure. HSE06 gave no electronic permittivity. In HSE06 the crystal doesn't keep its magnetic order. So PBEsol stood in for HSE06, with a U of 4.38 eV on Mo. In our tests PBEsol+U's value was 8 to 34% above HSE06's in seven magnets, and 81% in one with a narrow gap, so it doesn't compare well with another crystal's in HSE06.", "The static permittivity is too unsure to count as a result. A vibration at Γ is imaginary, at 530i cm⁻¹, so in r²SCAN+U the crystal would distort, unless zero-point motion or heat holds it. The ions' response holds only at a minimum. Moving the atoms along the vibration at 530i cm⁻¹ would lower the space group to Cm or C2, or further, depending on how its components are combined. From the electrons and the real vibrations alone, the static permittivity would be 55.4 in the plane of a and b and 20.3 along c, with a mean of 43.7. That leaves out a polar vibration that came out imaginary or at zero, so a real crystal's value may be far higher for a field along that vibration's dipole.", "The lowest optical vibration's kinetic energy is 99% O, and the highest one's 94% O.", "By site, the lowest vibration's kinetic energy is 53% O2 and 46% O1.", "With so narrow a gap the electronic permittivity can be far off.", "Whether it has a gap depends on its magnetic state, since it is a metal in at least one other that was tried.", "The structure's symmetry forbids piezoelectricity.", "For comparison, the crystal was relaxed again and calculated wholly in PBEsol, with a U of 4.38 eV on Mo. Its volume there is 1.6% smaller. Its gap on the k-mesh is then 0.75 eV. That gives a mean electronic permittivity of 5.89 and no firm static one, with the lowest vibration at 456i cm⁻¹. That relaxation, and any run in PBEsol with phonons or Berry phases, count in this record's times, but not in its values.", "The remaining notes are on the crystal's structure and ground state.", "Started from a learned potential's guess instead, DFT relaxes the crystal into another form, with space group C2 and 15.29 Å³ per atom, which is 13 meV per atom lower, and which the energy above the hull doesn't count."]}, "run_times": {"this_property": ["r²SCAN+U finite-difference Γ-point phonons with their ground state (30 atoms, 81 k-points, spin-polarised): 11 min on 16 vCPUs (AMD EPYC).", "r²SCAN+U single point with Berry-phase polarisation, 13 runs (30 atoms, 147 k-points, spin-polarised): 27 s to 3.6 min each on 16 vCPUs, summing to 28 min.", "HSE06 single point (30 atoms, 36 k-points, spin-polarised): 19 min on 16 vCPUs (AMD EPYC).", "PBEsol+U single point, 2 runs (30 atoms, 36 k-points, spin-polarised): 15 to 16 s each on 4 vCPUs (AMD EPYC).", "PBEsol+U single point, 3 runs (30 atoms, spin-polarised): from 15 s (144 k-points) to 20 s (192 k-points) on 16 vCPUs, summing to 53 s.", "PBEsol+U search for the lowest filling of the orbitals (30 atoms, 9 k-points, spin-polarised, light settings): 60 s on 4 vCPUs (AMD EPYC).", "PBEsol+U single point with band energies, 6 runs (30 atoms, 144 k-points, spin-polarised): from 14 s (bands at 15 k-points) to 29 s (bands at 52 k-points) on 16 vCPUs (AMD EPYC), summing to 2.2 min.", "PBEsol+U DFPT permittivity and Born charges with their ground state (30 atoms, 81 k-points, further k-points of its own for the field's response, spin-polarised): 2.5 min on 16 vCPUs (AMD EPYC).", "PBEsol+U relaxation (30 atoms, 50 k-points, spin-polarised, 6 steps): 19 s on 16 vCPUs (AMD EPYC).", "PBEsol+U DFPT Γ-point phonons, permittivity and Born charges with their ground state (30 atoms, 81 k-points, further k-points of its own for the field's response, spin-polarised): 4.8 min on 16 vCPUs (AMD EPYC).", "Together these used 19 vCPU-hours."]}}